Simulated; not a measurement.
{"formula": "C7H4O2SZn", "space_group": "C2/c", "property": "orbital make-up of the electronic states", "method": {"name": "r²SCAN+rVV10, with Löwdin's projections of the states", "program": "our DFT code", "known_error": "In our tests on 61 crystals, our DFT code and VASP agreed within 0.05 eV on a centre and 1 point on a share nine times in ten, but another choice of orbitals often changes a share by 10 to 60% of itself, and typically moves a centre by 0.1 eV, or by 0.3 for an early metal's d and 0.7 for a metal's p."}, "notes": ["Our DFT code projects the states on free atoms' orbitals, made orthogonal by Löwdin's method, and our own script averages over energy, so counts and shares are approximate.", "A shell's centre is the mean energy of the middle 80% of its filled states, over all its element's atoms, and its marks are the means around their 10% and 90% points. Its count includes its share of the bonds, so a formally empty shell has one too.", "What a shell has below the lowest energy that is counted, as in the 2s bands of N, O and F, is left out, so its count can be short.", "In our tests against measurement (in arXiv:1505.05245 and arXiv:2007.11150), r²SCAN put the d states of Zn and Cd 1.6 to 3.2 eV too high.", "Energies are from the valence-band top, and states are counted down to −12 eV, or −17 for Zn 3d. A shell may have gaps between its marks, so its centre is a mean and needn't be a level. Weight in a distant band can pull a mark far out, and the centre too.", "The shares of the highest filled and the lowest empty state are means over any states that are degenerate with them. Those within 0.3 eV can differ, since a flatter band nearby can outweigh that state.", "The rest of the states lies in shells that aren't named, such as most elements' outer s, or in no orbital, as between the atoms. Most metals' empty p shells aren't projected on, so their neighbours' counts and shares take in part of that weight.", "The remaining notes are on the crystal's structure and ground state.", "The gap in r²SCAN+rVV10 is typically 20 to 30% too narrow, by our tests."], "structure": {"cell": {"a": 27.081, "b": 7.484, "c": 6.904, "beta": 91.53}, "sites": [["Zn", "8f", 0.2192, 0.0364, 0.1378], ["H", "8f", 0.0067, 0.196, 0.4424], ["H", "8f", 0.036, 0.5121, 0.4302], ["H", "8f", 0.0668, 0.0507, 0.9145], ["H", "8f", 0.1251, 0.4268, 0.8991], ["C", "8f", 0.0456, 0.226, 0.4268], ["C", "8f", 0.0618, 0.4021, 0.4206], ["C", "8f", 0.0792, 0.087, 0.4103], ["C", "8f", 0.1117, 0.4369, 0.402], ["C", "8f", 0.1295, 0.1197, 0.3877], ["C", "8f", 0.1461, 0.2986, 0.3851], ["C", "8f", 0.1984, 0.3556, 0.3666], ["O", "8f", 0.2106, 0.4921, 0.9311], ["O", "8f", 0.2307, 0.2589, 0.288], ["S", "8f", 0.1671, 0.0749, 0.8706]], "relaxed_in": "r²SCAN+rVV10", "starting_structure": "a measured one from the Crystallography Open Database"}, "values": {"filled_shells": {"Zn 3d": {"electrons_per_atom": 10.0, "centre_eV": -5.26, "lower_mark_eV": -6.3, "upper_mark_eV": -3.9}, "H 1s": {"electrons_per_atom": 0.7, "centre_eV": -5.85, "lower_mark_eV": -9.9, "upper_mark_eV": -3.3}, "C 2p": {"electrons_per_atom": 2.7, "centre_eV": -4.94, "lower_mark_eV": -9.6, "upper_mark_eV": -1.2}, "O 2p": {"electrons_per_atom": 4.8, "centre_eV": -4.05, "lower_mark_eV": -8.1, "upper_mark_eV": -1.3}, "S 3p": {"electrons_per_atom": 4.5, "centre_eV": -2.31, "lower_mark_eV": -5.9, "upper_mark_eV": -0.2}}, "shares_within_0.3_eV_of_the_valence_band_top_percent": {"S 3p": 57, "C 2p": 28, "O 2p": 7, "Zn 3d": 5, "the rest": 2}, "shares_within_0.3_eV_of_the_conduction_band_bottom_percent": {"C 2p": 76, "O 2p": 15, "the rest": 8}, "shares_of_the_highest_filled_state_percent": {"S 3p": 57, "C 2p": 33, "Zn 3d": 5, "O 2p": 3, "the rest": 2}, "shares_of_the_lowest_empty_state_percent": {"C 2p": 76, "O 2p": 15, "the rest": 9}}, "ground_state": {"method": "r²SCAN+rVV10", "program": "our DFT code", "energy_above_hull_meV_per_atom": 228, "magnetic_order": "none"}, "run_times": {"this_property": ["Our DFT code, r²SCAN+rVV10 single point with density of states (60 atoms, 4×4×4 k-mesh, 8×8×8 k-mesh for the density of states): 2.7 min on 16 vCPUs (AMD EPYC)."]}}